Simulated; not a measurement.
{"formula": "La6TcO12", "space_group": "R-3", "property": "refractive index and optical absorption", "method": {"name": "r²SCAN by independent particles, moved to HSE06's gap, without excitons, local fields, phonons or spin–orbit coupling", "program": "dft", "known_error": "We have no test on magnets, and in our tests on 54 other crystals with direct gaps over 1.2 eV, it missed the refractive index measured below the gap by 3% on average."}, "notes": ["The onsets share the error of HSE06's gap. In our one test on a magnet of a 4d or 5d metal HSE06's gap was about 2 eV wider than the measured one, and in 44 magnetic insulators of 3d metals it missed by 0.7 eV on average.", "Coordinates of k are in the reciprocal axes of the conventional cell.", "The remaining notes are on the crystal's structure and ground state.", "r²SCAN can choose the wrong magnetic order, or give one to a crystal that really has none."], "caution": "Some of these results are doubtful; see the notes after them.", "values": {"refractive_index_at_long_wavelengths": 2.16, "electronic_permittivity": 4.66, "refractive_index_at_589_nm": 2.23, "refractive_index_at_589_nm_by_polarisation": {"across c": 2.25, "along c": 2.19}, "birefringence_at_long_wavelengths": 0.064, "birefringence_at_589_nm": 0.059, "abbe_number": null, "onset_of_direct_absorption_at_1_per_μm_eV": 1.69, "onset_above_band_gap_eV": 0.08, "onset_of_direct_absorption_at_10_per_μm_eV": 3.44, "direct_absorption_at_589_nm_per_μm": 0, "efficiency_of_an_ideal_solar_cell_0.5_μm_thick_by_direct_absorption_percent": 8.7}, "structure": {"cell": {"a": 10.288, "c": 9.93}, "sites": [["La", "18f", 0.0484, 0.2565, 0.6489], ["Tc", "3a", 0, 0, 0], ["O", "18f", 0.0379, 0.228, 0.4048], ["O", "18f", 0.0407, 0.1762, 0.8951]], "relaxed_in": "r²SCAN", "starting_structure": "a calculated one from the Open Quantum Materials Database"}, "ground_state": {"method": "r²SCAN", "program": "dft", "energy_above_hull_meV_per_atom": 6, "magnetic_order": "ferromagnetic", "kind_of_order_is_decided_in_this_method": false}, "notes_on_the_results": {"notes": ["Every transition is moved up by 1.29 eV, which makes the least direct gap 1.67 eV, as in HSE06. The band gap in HSE06 is 1.61 eV, and without phonons nothing is absorbed between the two.", "The transition across r²SCAN's least direct gap, at a point near k = (0.21, −0.01, 0.3), is forbidden or nearly so: its Kane energy 2|p|²/m is under 0.01 eV. No transition at that point up to 3.0 eV higher has a mean Kane energy of 1 eV.", "The polarisations' onsets lie close together: their spread, from where one reaches 1 per μm to where all do, is 0.02 eV.", "Up to 9 eV, the mean ε₂, smoothed by 0.1 eV, has peaks of 0.44 at 1.8 eV, 3.9 at 4.1 eV, 1.1 at 5.6 eV and 5.3 at 7.6 eV.", "The mean index rises by 0.2132 from 656 to 486 nm, for an Abbe number of 5.8, which doesn't count, since the crystal absorbs at or near those wavelengths.", "Sunlight (AM1.5G) offers 25.2 mA/cm² above the band gap of 1.61 eV, of which a film 500 nm thick on a mirror, with no reflection at its front, absorbs 7.4 by direct transitions. With only the radiative loss of a perfect absorber with that gap, a film's efficiency would be 8.7%. That is as uncertain as the absorption near the edge.", "The shift exceeds the gap that it corrects, so the strength of the absorption near the edge is uncertain. Where that absorption is strong, the index is uncertain too, even at long wavelengths. In a magnet one shift for all transitions is crude, and those within an ion's own shell, which colour many such crystals, are missing. r²SCAN misplaces the f levels of La, so the transitions from or to them are unreliable.", "HSE06 can hold up moments and open a false gap in a compound of a 4d or 5d metal that is really a metal, as many ruthenates and molybdates are.", "The remaining notes are on the crystal's structure and ground state.", "The magnetic order is undecided, since the lowest states are too close to rank with confidence.", "The gap depends on the order: in r²SCAN and on the same k-points, another state, with opposed spins and no net moment, has a gap that is 0.06 eV wider.", "Without a U, the gap in r²SCAN of a compound with moments on an open d shell can be several times too narrow."]}, "run_times": {"this_property": ["HSE06 single point with band energies (19 atoms, 3×3×3 k-mesh, bands at 4 k-points, spin-polarised): 32 s on 16 vCPUs (AMD EPYC).", "r²SCAN single point with independent-particle optics (19 atoms, 160 k-points, 217 bands, k·p interpolation between the k-points, spin-polarised): 53 s on 16 vCPUs (AMD EPYC).", "r²SCAN single point with independent-particle optics (19 atoms, 160 k-points, 1 k-point for the optics, 100 empty bands, spin-polarised): 21 s on 16 vCPUs (AMD EPYC).", "Together these used 28 vCPU-minutes."]}}